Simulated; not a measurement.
{"title": "On amorphous HfF₄, SiHCl(CH₃)₂ hands one Cl to one Hf atom, and leaves with one of the surface's halogen atoms", "sort": "barrier of a ligand exchange", "process": "A model of a step in thermal atomic layer etching. Materials and reagents are varied systematically, so this pair needn't be a known or workable etch.", "equation": "F* + SiHCl(CH₃)₂ → Cl* + SiHF(CH₃)₂", "notation": "A star marks what is bound to the surface. Each gas is the one written molecule, though some would condense or form dimers, as those of Al and Ga do strongly.", "surface": "amorphous HfF₄. The reacting atom is one of the top Hf atoms, chosen for its low coordination. It starts with 6 F as neighbours, of which 2 F are terminal. Only paths that hand the ligand to that atom were searched.", "series": [{"series": "On fluorides and fluorinated surfaces, SiHCl(CH₃)₂ hands one Cl to a metal atom, and leaves with one of the surface's halogen atoms", "what_changes": "the surface", "here": "amorphous HfF₄"}, {"series": "On surfaces of HfF₄, SiHCl(CH₃)₂ hands one Cl to a metal atom, and leaves with one of the surface's halogen atoms", "what_changes": "the face or the site", "here": "amorphous HfF₄"}, {"series": "On amorphous HfF₄, a reagent hands one Cl to one Hf atom, and leaves with one of the surface's halogen atoms", "what_changes": "the reagent", "here": "SiHCl(CH₃)₂"}, {"series": "On amorphous HfF₄, a compound of Si hands one Cl to one Hf atom, and leaves with one of the surface's halogen atoms", "what_changes": "the ligands that stay", "here": "SiHCl(CH₃)₂"}], "method": {"slab": "The slab is the lowest of 16 melts that were quenched within about 25 ps by the learned potential PET-MAD with D3(BJ). Both its sides were relaxed in r²SCAN+rVV10 before its lowest atoms were held. For this record DFT relaxed all but the 41 held atoms of the slab's 105 (Hf₂₁F₈₄), in a periodic cell of 11.80 by 11.80 Å at 90° (1.39 nm²) that is 27.5 Å high.", "dft": "Plane-wave PAW DFT, with a cutoff of 570 eV (around which the plane waves fade out), the Γ point alone, Gaussian smearing of 0.02 eV and a dipole correction. Each gas is one molecule in a box, at the same cutoff. Structures were converged on r²SCAN+rVV10's own forces, to 0.03 eV/Å unless a doubt says otherwise, by our optimiser, in which a learned potential only chooses the next point. Each energy is then a single point with a search for lower electronic states, magnetic ones included. The values in HSE06-D3(BJ), rev-vdW-DF2, RPBE and ωB97M-V are such single points on r²SCAN+rVV10's structures, and not those methods' own minima or saddles. RPBE has no dispersion term, so can put a state that dispersion binds, as it does a large adsorbed molecule, far too high.", "search": "Paths were searched with the potential PET-MAD (PET-MAD-S 1.6, learned from r²SCAN without spin), with D3(BJ) added. From 14 choices of reacting atoms it relaxed 281 poses with the bonds half made, tried to climb from 46 of them to saddles, and drove the bonds from 20 other starts, and found 49 paths, repeats included. The choices were of these sorts: Si goes to a terminal F of the same Hf atom; Si goes to a bridging F of the same Hf atom; Si goes to a bridging F that isn't bonded to that Hf atom; Si goes to a terminal F that isn't bonded to that Hf atom. 7 of the lowest paths were then tried in DFT. The record gives one that runs downhill from the gas if there is one, and otherwise the lowest, preferring those without side reactions. Each saddle has a negative curvature in DFT, and was followed down on both sides. A lower path, or another reaction altogether, may exist. Any barrier between the gas and the path's start wasn't searched for in DFT. Where a path's products lie above its saddle, it was ranked mostly by their energy in the potential. The potential also searched for deeper bound states, from about 30 starts in which the ligand had already passed. In r²SCAN+rVV10, none had a rise to the products over 0.1 eV above the path's largest.", "zero_point_terms": "They are harmonic, from the vibrations of 18 atoms at and around the reacting bonds, with all the others held.", "warnings": "The optimiser's points go through the program's interface for dynamics, which can warn of a trajectory's energy whenever the search jumps to an unrelated structure. A real change of electronic state at a given structure shows against its single point, and is then listed as a doubt."}, "known_errors": ["This sort missed our check against the temperatures at which chlorosilanes begin to exchange Cl for F on fluoride powders, which tests only an order. Over 14 cases, the path's highest point over the free reagent in r²SCAN+rVV10 put 16 of 22 like pairs (73%) in the measured order, where the mark was 75% and chance gives 50%. No other reagent or sort of surface was tested. Si(CH₃)₄, which doesn't react, lay above SiCl₄ on 5 of the 5 fluorides that have both values, where the mark was 5 of 6. No single step's measured barrier was found.", "A search with twice the effort and another seed led DFT to a highest saddle or a product over 0.1 eV lower in 8 of 28 repeated cases (by up to 1.19 eV), and to another sort of outcome in 3. On bare oxides alone, it found a lower one in 4 of 7. A finer k-mesh changed 14 cases' energies by 0.003 eV on average (0.4% of their mean size), and by at most 0.01.", "Molecules and crystals passed our check of the changes between like cases, against measured or tabulated enthalpies, which include the vibrations that these energies lack. r²SCAN+rVV10's mean errors, with their shares of the enthalpies' mean size, were 0.17 eV (5%) for 19 sublimations of halides, 0.10 eV (9%) for 13 gaseous dimers and adducts, 0.31 eV (33%) for 9 gas reactions that each exchange two to four F for Cl (half of it from InF₃ alone) and 0.33 eV (35%) for 4 reactions that form gaseous acetylacetonates. In the first two groups its values mostly lie above the enthalpies. On r²SCAN+rVV10's structures the four shares were 4, 8, 50 and 52% in HSE06-D3(BJ); 11, 10, 39 and 46% in rev-vdW-DF2; 43, 42, 41 and 53% in RPBE; 4, 5, 35 and 24% in ωB97M-V.", "Energies are electronic ones, extrapolated to no smearing, with no zero-point, thermal or entropy terms and no spin–orbit coupling. They hold for this slab and coverage, and the slab's size wasn't varied for this case."], "doubts": ["An amorphous surface has many unlike sites, and this is one site of one small model."], "reacting_bonds": {"site_and_mechanism": "Si goes to a terminal F of the same Hf atom", "bonds_to_form": ["Cl108–Hf101", "Si106–F58"], "bonds_to_break": ["Si106–Cl108"], "bonds_free_to_break_or_stay": ["F58–Hf101"]}, "outcome": "One saddle was found on the path. The step's largest rise is from the path's end to the products apart.", "values": [{"quantity": "barrier", "definition": "The energy of the saddle less that of the adsorbed complex. The path itself starts 0.07 eV above the latter, and no barrier between those two was calculated.", "eV": {"r²SCAN+rVV10": 0.62, "HSE06-D3(BJ)": 0.61, "rev-vdW-DF2": 0.57, "RPBE": 0.58, "ωB97M-V": 0.64}, "agreement": "The slab's 4 methods with dispersion span 0.07 eV, or 11% of r²SCAN+rVV10's value.", "zero_point_term_to_add_eV": {"r²SCAN+rVV10": -0.01}}, {"quantity": "saddle's energy from the gas", "definition": "The energy of the saddle less that of the reactants apart. It's negative where the saddle lies below the gas's level.", "eV": {"r²SCAN+rVV10": -0.26, "HSE06-D3(BJ)": -0.24, "rev-vdW-DF2": -0.12, "RPBE": 0.75, "ωB97M-V": -0.24}, "agreement": "The slab's 4 methods with dispersion agree on the sign, and span 0.14 eV, or 54% of r²SCAN+rVV10's value. RPBE, without dispersion, has the opposite sign to r²SCAN+rVV10.", "zero_point_term_to_add_eV": {"r²SCAN+rVV10": 0.03}}, {"quantity": "reverse barrier", "definition": "The energy of the saddle less that of the path's end.", "eV": {"r²SCAN+rVV10": 0.81, "HSE06-D3(BJ)": 0.75, "rev-vdW-DF2": 0.66, "RPBE": 0.51, "ωB97M-V": 0.86}, "agreement": "The slab's 4 methods with dispersion span 0.20 eV, or 25% of r²SCAN+rVV10's value.", "zero_point_term_to_add_eV": {"r²SCAN+rVV10": -0.02}}, {"quantity": "largest rise", "definition": "Each method's own largest rise from one state to a later one, between the reactants and the products, among the states that it calculated. In r²SCAN+rVV10 it's from the path's end to the products apart.", "eV": {"r²SCAN+rVV10": 0.86, "HSE06-D3(BJ)": 0.79, "rev-vdW-DF2": 0.64, "RPBE": 0.75, "ωB97M-V": 0.9}, "agreement": "The slab's 4 methods with dispersion span 0.26 eV, or 30% of r²SCAN+rVV10's value.", "zero_point_term_to_add_eV": {"r²SCAN+rVV10": -0.05}}, {"quantity": "adsorption energy", "definition": "The energy of the adsorbed complex less that of the reactants apart. It's negative where the gas binds, before it reacts. Only places near the reacting sites were searched.", "eV": {"r²SCAN+rVV10": -0.88, "HSE06-D3(BJ)": -0.84, "rev-vdW-DF2": -0.69, "RPBE": 0.17, "ωB97M-V": -0.88}, "agreement": "The slab's 4 methods with dispersion agree on the sign, and span 0.19 eV, or 22% of r²SCAN+rVV10's value. RPBE, without dispersion, has the opposite sign to r²SCAN+rVV10.", "zero_point_term_to_add_eV": {"r²SCAN+rVV10": 0.04}}, {"quantity": "reaction energy", "definition": "The energy of the products apart less that of the reactants apart. It's negative where the step releases energy. The surface after was relaxed from this path's end, and may not be in its lowest form.", "eV": {"r²SCAN+rVV10": -0.21, "HSE06-D3(BJ)": -0.2, "rev-vdW-DF2": -0.15, "RPBE": 0.0, "ωB97M-V": -0.21}, "agreement": "The slab's 4 methods with dispersion agree on the sign, and span 0.06 eV, or 29% of r²SCAN+rVV10's value.", "zero_point_term_to_add_eV": {"r²SCAN+rVV10": 0.0}}, {"quantity": "reaction energy before anything leaves", "definition": "The energy of the path's end less that of the reactants apart.", "eV": {"r²SCAN+rVV10": -1.07, "HSE06-D3(BJ)": -0.99, "rev-vdW-DF2": -0.78, "RPBE": 0.24, "ωB97M-V": -1.11}, "agreement": "The slab's 4 methods with dispersion agree on the sign, and span 0.33 eV, or 31% of r²SCAN+rVV10's value. RPBE, without dispersion, has the opposite sign to r²SCAN+rVV10.", "zero_point_term_to_add_eV": {"r²SCAN+rVV10": 0.05}}, {"quantity": "desorption energy of what leaves", "definition": "The energy of the products apart less that of the path's end. It includes the surface's relaxation afterwards, and no barrier to it was searched for.", "eV": {"r²SCAN+rVV10": 0.86, "HSE06-D3(BJ)": 0.79, "rev-vdW-DF2": 0.64, "RPBE": -0.24, "ωB97M-V": 0.9}, "agreement": "The slab's 4 methods with dispersion agree on the sign, and span 0.26 eV, or 30% of r²SCAN+rVV10's value. RPBE, without dispersion, has the opposite sign to r²SCAN+rVV10.", "zero_point_term_to_add_eV": {"r²SCAN+rVV10": -0.05}}], "rate_constants": {"about": "log₁₀ of rates in s⁻¹ over one saddle at one site, by harmonic transition-state theory. Each takes its method's energies, and r²SCAN+rVV10's quantum vibrations of the atoms that the zero-point terms cover, with those under 50 cm⁻¹ raised to that. The spread is that of the methods with dispersion. It isn't the whole error, since tunnelling, other paths, anharmonic motion and the other atoms' entropy are left out. None is given where a barrier is too low for the theory, or from a molecule that the method binds by under 3kT. They haven't been checked against measurements, and aren't rates of growth or etching.", "tables": [{"of": "From the gas over the saddle. It's for a free site and an ideal gas at 1 Torr, and holds while adsorbed molecules mostly desorb again. None is given where they would mostly fill the site.", "rates": [{"celsius": 150, "log10_per_second": {"r²SCAN+rVV10": 2.2, "HSE06-D3(BJ)": 2.0, "rev-vdW-DF2": 0.6, "RPBE": -9.7, "ωB97M-V": 2.1}, "spread_in_decades": 1.6}, {"celsius": 250, "log10_per_second": {"r²SCAN+rVV10": 1.8, "HSE06-D3(BJ)": 1.6, "rev-vdW-DF2": 0.5, "RPBE": -7.9, "ωB97M-V": 1.7}, "spread_in_decades": 1.3}, {"celsius": 350, "log10_per_second": {"r²SCAN+rVV10": 1.6, "HSE06-D3(BJ)": 1.4, "rev-vdW-DF2": 0.5, "RPBE": -6.5, "ωB97M-V": 1.5}, "spread_in_decades": 1.1}]}, {"of": "From the adsorbed complex over the saddle. The molecule can desorb instead, so this doesn't rank gases by how readily they react. Another stretch of the step rises by more than this barrier, so the whole step can be slower.", "rates": [{"celsius": 150, "log10_per_second": {"r²SCAN+rVV10": 5.1, "HSE06-D3(BJ)": 5.3, "rev-vdW-DF2": 5.8, "RPBE": null, "ωB97M-V": 5.0}, "spread_in_decades": 0.8}, {"celsius": 250, "log10_per_second": {"r²SCAN+rVV10": 6.5, "HSE06-D3(BJ)": 6.7, "rev-vdW-DF2": 7.1, "RPBE": null, "ωB97M-V": 6.4}, "spread_in_decades": 0.7}, {"celsius": 350, "log10_per_second": {"r²SCAN+rVV10": 7.5, "HSE06-D3(BJ)": 7.6, "rev-vdW-DF2": 8.0, "RPBE": null, "ωB97M-V": 7.4}, "spread_in_decades": 0.6}]}, {"of": "Backwards from the path's end over the saddle. The molecule can desorb instead, so this doesn't rank gases by how readily they react.", "rates": [{"celsius": 150, "log10_per_second": {"r²SCAN+rVV10": 3.0, "HSE06-D3(BJ)": 3.7, "rev-vdW-DF2": 4.9, "RPBE": null, "ωB97M-V": 2.4}, "spread_in_decades": 2.5}, {"celsius": 250, "log10_per_second": {"r²SCAN+rVV10": 4.9, "HSE06-D3(BJ)": 5.4, "rev-vdW-DF2": 6.4, "RPBE": null, "ωB97M-V": 4.4}, "spread_in_decades": 2.0}, {"celsius": 350, "log10_per_second": {"r²SCAN+rVV10": 6.1, "HSE06-D3(BJ)": 6.6, "rev-vdW-DF2": 7.4, "RPBE": null, "ωB97M-V": 5.7}, "spread_in_decades": 1.7}]}]}, "states": {"about": "All of these are r²SCAN+rVV10's, unless a key names another method. An atom's number is its place in the cell, and a bonded neighbour is any atom within about 1.3 times the sum of the covalent radii, which at a saddle can be a mere contact. Energies count from the surface before the step, with any arriving gas far away. An imaginary wavenumber is from DFT's curvature along a direction that the optimiser's model gave, so its size is a lower limit. A slab's gap and edges are those of the whole thin slab at its k-points, surface states and underside included, so they aren't the material's own. Where a molecule has no bound empty level, its LUMO is a state of its box. The dipole is the whole cell's, and is positive where its positive end is on top.", "in_order": [{"state": "the surface before the step", "is": "a minimum", "lengths_Å": {"F58–Hf101": 1.88}, "bonded_neighbours_Å": {"F58": "Hf101 1.88", "Hf101": "F58 1.88, F29 1.88, F81 2.06, F43 2.08, F40 2.08, F64 2.14"}, "bader_charges_e": {"F58": -0.68, "Hf101": 2.89}, "gap_eV": {"r²SCAN+rVV10": 6.51, "HSE06-D3(BJ)": 8.09}, "band_edges_from_the_vacuum_eV": {"r²SCAN+rVV10": {"highest_filled": -10.42, "lowest_empty": -3.9}, "HSE06-D3(BJ)": {"highest_filled": -11.54, "lowest_empty": -3.45}}, "dipole_e_Å": 0.31}, {"state": "the arriving gas", "is": "a molecule of SiC₂H₇Cl", "lengths_Å": {"Si106–Cl108": 2.07}, "bonded_neighbours_Å": {"Si106": "H107 1.48, C109 1.86, C113 1.86, Cl108 2.07", "Cl108": "Si106 2.07"}, "bader_charges_e": {"Si106": 2.92, "Cl108": -0.8}, "homo_lumo_gap_eV": {"r²SCAN+rVV10": 7.35, "HSE06-D3(BJ)": 7.63}}, {"state": "the adsorbed complex", "is": "a minimum off the path, the lowest that was found with the gas whole, which may lie at another site", "energy_eV": -0.88, "lengths_Å": {"Si106–Cl108": 2.17, "Cl108–Hf101": 2.64, "Si106–F58": 2.97}, "bonded_neighbours_Å": {"F58": "Hf101 1.92", "Hf101": "F29 1.89, F58 1.92, F43 2.08, F81 2.12, F64 2.12, F40 2.20, Cl108 2.64", "Si106": "H107 1.47, C113 1.85, C109 1.85, Cl108 2.17", "Cl108": "Si106 2.17, Hf101 2.64"}, "bader_charges_e": {"F58": -0.71, "Hf101": 2.86, "Si106": 2.89, "Cl108": -0.73, "sum over the atoms from the gas": 0.14}, "gap_eV": {"r²SCAN+rVV10": 5.31, "HSE06-D3(BJ)": 6.42}, "dipole_e_Å": 1.07}, {"state": "the path's start", "is": "a minimum", "energy_eV": -0.81, "lengths_Å": {"Cl108–Hf101": 2.66, "Si106–F58": 3.1, "Si106–Cl108": 2.17, "F58–Hf101": 1.9}, "other_bonds_since_the_reactants": "F31–Hf95 parted"}, {"state": "the saddle", "is": "a saddle", "energy_eV": -0.26, "lengths_Å": {"Cl108–Hf101": 2.49, "Si106–F58": 2.02, "Si106–Cl108": 2.47, "F58–Hf101": 2.02}, "angles_deg": {"Si106–Cl108–Hf101": 92, "F58–Hf101–Cl108": 71, "Cl108–Si106–F58": 71, "Hf101–F58–Si106": 123}, "imaginary_wavenumber_per_cm": 165, "bonded_neighbours_Å": {"F58": "Hf101 2.02, Si106 2.02", "Hf101": "F29 1.88, F58 2.02, F43 2.07, F81 2.12, F64 2.14, F40 2.15, Cl108 2.49", "Si106": "H107 1.48, C109 1.85, C113 1.85, F58 2.02, Cl108 2.47", "Cl108": "Si106 2.47, Hf101 2.49"}, "bader_charges_e": {"F58": -0.79, "Hf101": 2.86, "Si106": 2.89, "Cl108": -0.66}, "gap_eV": {"r²SCAN+rVV10": 4.49, "HSE06-D3(BJ)": 5.57}, "dipole_e_Å": 0.77, "other_bonds_since_the_reactants": "F31–Hf95 parted"}, {"state": "the path's end", "is": "a minimum", "energy_eV": -1.07, "lengths_Å": {"Cl108–Hf101": 2.39, "Si106–F58": 1.69, "Si106–Cl108": 3.95, "F58–Hf101": 2.18}, "bonded_neighbours_Å": {"F58": "Si106 1.69, Hf101 2.18", "Hf101": "F29 1.89, F43 2.07, F64 2.09, F81 2.11, F58 2.18, F40 2.21, Cl108 2.39", "Si106": "H107 1.47, F58 1.69, C109 1.84, C113 1.84", "Cl108": "Hf101 2.39"}, "bader_charges_e": {"F58": -0.86, "Hf101": 2.84, "Si106": 3.0, "Cl108": -0.64}, "gap_eV": {"r²SCAN+rVV10": 5.02, "HSE06-D3(BJ)": 6.17}, "dipole_e_Å": 1.08}, {"state": "the surface after the step", "is": "a minimum", "lengths_Å": {"Cl108–Hf101": 2.32}, "bonded_neighbours_Å": {"Hf101": "F29 1.88, F81 2.06, F43 2.07, F40 2.08, F64 2.13, Cl108 2.32", "Cl108": "Hf101 2.32"}, "bader_charges_e": {"Hf101": 2.8, "Cl108": -0.6}, "gap_eV": {"r²SCAN+rVV10": 5.26, "HSE06-D3(BJ)": 6.4}, "band_edges_from_the_vacuum_eV": {"r²SCAN+rVV10": {"highest_filled": -9.15, "lowest_empty": -3.89}, "HSE06-D3(BJ)": {"highest_filled": -9.83, "lowest_empty": -3.43}}, "dipole_e_Å": 0.33}, {"state": "the leaving gas", "is": "a molecule of SiC₂H₇F", "lengths_Å": {"Si106–F58": 1.61}, "bonded_neighbours_Å": {"F58": "Si106 1.61", "Si106": "H107 1.49, F58 1.61, C113 1.85, C109 1.85"}, "bader_charges_e": {"F58": -0.88, "Si106": 3.03}, "homo_lumo_gap_eV": {"r²SCAN+rVV10": 7.66, "HSE06-D3(BJ)": 8.0}}]}, "structures": {"about": "Positions in Å of the reacting groups and the atoms that hold them, with the vacuum along +z. The minima and saddles are r²SCAN+rVV10's. The slab is periodic in its plane, so two bonded atoms may be printed a cell apart.", "the path's start": "F29 11.42 6.28 16.43; F40 10.29 8.65 15.69; F43 10.86 7.35 13.73; F58 8.48 7.09 16.57; F64 8.37 6.80 13.86; F81 10.49 4.92 14.13; Hf101 9.87 6.56 15.38; Si106 8.19 4.55 18.33; H107 8.29 3.18 18.86; Cl108 9.02 4.23 16.35; C109 6.46 5.14 18.13; H110 5.86 4.43 17.56; H111 6.00 5.25 19.12; H112 6.42 6.11 17.63; C113 9.35 5.69 19.22; H114 9.09 5.67 20.28; H115 10.38 5.36 19.12; H116 9.26 6.71 18.87", "the saddle": "F29 11.43 6.22 16.36; F40 10.19 8.59 15.63; F43 10.83 7.27 13.68; F58 8.63 7.02 16.85; F64 8.33 6.89 13.92; F81 10.55 4.88 14.13; Hf101 9.87 6.49 15.34; Si106 7.73 5.68 18.07; H107 6.98 4.41 18.19; Cl108 8.58 4.48 16.09; C109 6.47 6.99 18.37; H110 5.74 7.04 17.57; H111 5.92 6.69 19.27; H112 6.90 7.98 18.51; C113 9.20 5.65 19.20; H114 8.87 5.29 20.18; H115 9.97 4.96 18.85; H116 9.64 6.64 19.32", "the path's end": "F29 11.07 6.26 16.65; F40 10.18 8.57 15.59; F43 10.98 7.18 13.79; F58 8.34 7.33 16.65; F64 8.49 7.12 13.79; F81 10.67 4.86 14.19; Hf101 9.77 6.42 15.29; Si106 8.03 7.64 18.29; H107 6.57 7.58 18.37; Cl108 8.36 4.57 15.82; C109 8.76 9.30 18.57; H110 8.29 10.05 17.94; H111 8.61 9.61 19.61; H112 9.84 9.30 18.38; C113 8.86 6.26 19.19; H114 8.71 6.40 20.27; H115 8.45 5.30 18.91; H116 9.94 6.25 19.01"}, "run_times": ["search for a molecule's low forms with the learned potential OrbMol-v2, 2 runs (11 atoms): 16 s each on 8 vCPUs (AMD EPYC).", "search for the step's paths with the learned potential PET-MAD and D3(BJ) (116 atoms): 3,738 s on 16 vCPUs (Intel Xeon).", "r²SCAN+rVV10 relaxation, with the learned potential PET-MAD choosing the steps, 12 runs (105 to 116 atoms): 44 to 238 s each on 16 vCPUs (AMD EPYC, Intel Xeon).", "r²SCAN+rVV10 single point, with a search for lower electronic states, 15 runs (105 to 116 atoms): 84 to 427 s each on 16 vCPUs (AMD EPYC, Intel Xeon, Intel Xeon 6975P-C).", "r²SCAN+rVV10 relaxation of a molecule in the DFT code, with the learned potential PET-MAD choosing the steps, 3 runs (11 atoms): 23 to 59 s each on 8 vCPUs (AMD EPYC, Intel Xeon).", "r²SCAN+rVV10 single point of a molecule in the DFT code, with a search for lower electronic states, 5 runs (11 atoms): 29 to 89 s each on 8 vCPUs (AMD EPYC, Intel Xeon).", "r²SCAN+rVV10 search for saddles and their ends in the DFT code, with the learned potential PET-MAD choosing the steps (116 atoms): 2,092 s on 16 vCPUs (AMD EPYC).", "rev-vdW-DF2 single point of a molecule in the DFT code, with a search for lower electronic states, 4 runs (11 atoms): 20 to 55 s each on 8 vCPUs (AMD EPYC, Intel Xeon).", "RPBE single point of a molecule in the DFT code, with a search for lower electronic states, 4 runs (11 atoms): 12 to 29 s each on 8 vCPUs (AMD EPYC, Intel Xeon).", "HSE06-D3(BJ) single point of a molecule in the DFT code, with a search for lower electronic states, 4 runs (11 atoms): 26 to 74 s each on 8 vCPUs (AMD EPYC, Intel Xeon).", "ωB97M-V single point of a molecule in the DFT code, with a search for lower electronic states, 2 runs (11 atoms): 90 to 194 s each on 8 vCPUs (AMD EPYC, Intel Xeon).", "rev-vdW-DF2 single point, with a search for lower electronic states, 3 runs (105 atoms): 50 to 75 s each on 16 vCPUs (AMD EPYC).", "RPBE single point, with a search for lower electronic states, 3 runs (105 atoms): 32 to 46 s each on 16 vCPUs (AMD EPYC).", "HSE06-D3(BJ) single point, with a search for lower electronic states, 3 runs (105 atoms): 19 to 21 s each on one H200.", "ωB97M-V single point, with a search for lower electronic states, 3 runs (105 atoms): 39 to 47 s each on one H200.", "rev-vdW-DF2 single points on 4 structures in the DFT code, with a search for lower electronic states (116 atoms): 360 s on 16 vCPUs (Intel Xeon).", "RPBE single points on 4 structures in the DFT code, with a search for lower electronic states (116 atoms): 303 s on 16 vCPUs (Intel Xeon).", "HSE06-D3(BJ) single points on 4 structures in the DFT code, with a search for lower electronic states (116 atoms): 2,763 s on 16 vCPUs (Intel Xeon).", "ωB97M-V single points on 4 structures in the DFT code, with a search for lower electronic states (116 atoms): 8,397 s on 16 vCPUs (AMD EPYC).", "r²SCAN+rVV10 force constants by finite differences in the DFT code, 5 runs (105 to 116 atoms): 444 to 4,862 s each on 16 vCPUs (AMD EPYC, Intel Xeon).", "r²SCAN+rVV10 force constants by finite differences in the DFT code, 2 runs (11 atoms): 246 to 715 s each on 8 vCPUs (AMD EPYC, Intel Xeon).", "search for bound states with the learned potential PET-MAD and D3(BJ) (116 atoms): 315 s on 16 vCPUs (Intel Xeon).", "search for low forms with the learned potential PET-MAD and D3(BJ) (105 atoms): 1,196 s on 16 vCPUs (AMD EPYC).", "r²SCAN+rVV10 relaxation of a molecule in the DFT code, with the learned potential OrbMol-v2 choosing the steps, 2 runs (11 atoms): 19 to 21 s each on 16 vCPUs (AMD EPYC).", "a run of the DFT code that needed more memory, 2 runs (11 atoms): 24 to 42 s each on 8 vCPUs (AMD EPYC).", "ωB97M-V single point of a molecule in the DFT code, with a search for lower electronic states (11 atoms): 19 s on one H100.", "ωB97M-V single point of a molecule in the DFT code, with a search for lower electronic states (11 atoms): 17 s on one H200."]}